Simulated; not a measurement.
{"formula": "LaRhP2", "space_group": "R-3m", "property": "relaxed structure and formation energy", "method": {"name": "r²SCAN", "program": "dft", "known_error": "On compounds other than oxides and halides in our tests, it missed measured formation enthalpies by 0.06 eV per atom and volumes by 1.6% on average. Its competing phases and elements may have used any of our builds. Put on one zero, their energies agreed within 0.13 meV per atom in nine of ten, but about one magnetic run in fifty ended in another state."}, "notes": ["A learned potential took the relaxation's first steps, and DFT finished it. No distortion of lower symmetry was looked for, except any that an order of spins or orbitals brings, so the crystal may be unstable against one.", "The hull is built from a list of measured and predicted phases of these elements, in the same method. Most of those were relaxed by a learned potential and then loosely by DFT, which in a few left the potential's cell as it was.", "In our tests the cohesive energies of 22 transition metals missed by 0.4 eV per atom on average, and a compound carries its elements' errors in proportion.", "The formation energy is relative to double hcp La, fcc Rh and black P (measured enthalpies usually start from red P or else from white P, which lies higher).", "Our list of phases has no other structure of this formula, so none was compared."], "caution": "Some of these results are doubtful; see the notes after them.", "structure": {"cell": {"a": 3.928, "c": 16.813}, "sites": [["La", "3a", 0, 0, 0], ["Rh", "3b", 0, 0, 0.5], ["P", "6c", 0, 0, 0.2243]], "relaxed_in": "r²SCAN", "before_relaxation": {"source": "a calculated one from the Alexandria database", "space_group": "R-3m", "cell": {"a": 3.953, "c": 16.622}, "sites": [["La", "3a", 0, 0, 0], ["Rh", "3b", 0, 0, 0.5], ["P", "6c", 0, 0, 0.2241]]}}, "values": {"formation_energy_eV_per_atom": -1.218, "energy_above_hull_meV_per_atom": 90, "cohesive_energy_eV_per_atom": 5.25, "band_gap_eV": 0.0, "states_at_fermi_level_per_eV_per_atom": 0.016, "unenhanced_sommerfeld_coefficient_mJ_per_K2_per_mol_of_atoms": 0.04, "density_g_per_cm3": 6.74, "volume_Å3_per_atom": 18.72, "magnetic_order": "none", "dimensions_of_bonding": 3, "is_polar": false, "nearest_neighbours_Å": {"Rh–P": 2.47, "La–P": 2.92}, "neighbours": {"La": "6 P at 2.92 Å, 6 Rh at 3.60 Å and 6 La at 3.93 Å [LaP₆ octahedron, angles 85 to 95°; 2 more P at 3.77 Å]", "Rh": "6 P at 2.47 Å", "P": "3 Rh at 2.47 Å and 3 La at 2.92 Å"}, "shortest_distances_of_other_pairs_Å": {"Rh–Rh": 3.93}, "lowest_mixture_of_other_formulas": [{"formula": "LaP", "space_group": "Fm-3m", "share_of_atoms": 0.5, "formation_energy_eV_per_atom": -1.823, "structure_is_from": "the Materials Project"}, {"formula": "RhP2", "space_group": "P2_1/c", "share_of_atoms": 0.25, "formation_energy_eV_per_atom": -0.741, "structure_is_from": "the Materials Project"}, {"formula": "Rh2P", "space_group": "Fm-3m", "share_of_atoms": 0.25, "formation_energy_eV_per_atom": -0.844, "structure_is_from": "the Materials Project"}], "energy_above_that_mixture_meV_per_atom": 90}, "notes_on_the_results": {"notes": ["The states at the Fermi level are averaged over about 0.1 eV. The mesh of k-points doesn't resolve so few, so they and the Sommerfeld coefficient are only rough.", "Through its 6 P, La shares edges with 6 La and 6 Rh, and corners with 6 Rh. Through its 6 P, Rh shares edges with 6 La and 6 Rh, and corners with 6 La.", "No lower state came from starting with parallel spins.", "Any gap is under 0.05 eV, as the valence and conduction bands touch or nearly do.", "Its bands, in r²SCAN, touch or overlap only slightly, and that functional can close a real gap."]}, "run_times": {"relaxation_and_ground_state": ["The learned potential PET-MAD, first guess at the structure, which DFT may not use (4 atoms): 12 s on 4 vCPUs (AMD EPYC).", "r²SCAN single point, 4 runs (4 atoms): from 5 s (196 k-points, spin-polarised) to 9 s (500 k-points, spin-polarised, light settings) on 4 vCPUs (AMD EPYC), summing to 28 s.", "r²SCAN relaxation (4 atoms, 500 k-points, 6 steps): 10 s on 4 vCPUs (AMD EPYC).", "r²SCAN relaxation (4 atoms, 2,916 k-points, 5 steps): 14 s on 16 vCPUs (AMD EPYC).", "r²SCAN single point with band energies, 3 runs (4 atoms, 700 k-points): from 7 s (bands at 33 k-points) to 11 s (bands at 300 k-points) on 4 vCPUs (AMD EPYC), summing to 25 s.", "r²SCAN single point with band energies (4 atoms, 700 k-points, bands at 969 k-points): 6 s on 16 vCPUs (AMD EPYC).", "Together these used 10 vCPU-minutes."]}}